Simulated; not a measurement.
{"formula": "MnPd5Ge", "space_group": "P4/mmm", "property": "magnetic ground state among collinear orders", "method": {"name": "r²SCAN", "program": "dft", "known_error": "On metals of V to Ni other than oxides and halides in our tests, it told rightly whether a magnet has a net moment or is an antiferromagnet in 82 of 96, made strong magnets' net moments 14% too large on average, and gave moments to 13 of 22 that have no magnetic order. Its competing phases and elements may have used any of our builds. Put on one zero, their energies agreed within 0.13 meV per atom in nine of ten, but about one magnetic run in fifty ended in another state."}, "notes": ["The moments are spins alone, and a site's is that within a sphere whose radius is about 0.4 of its atom's shortest bond.", "A label such as Pd1 counts that element's sites, in the structure's order.", "Plain r²SCAN's moments in the antiferromagnetic metals that we tested were about right where the measured ones are large, but 1 to 2 μB too high where those are about 2 μB or less. Plain r²SCAN also gives moments, small or large, to many metals that have no magnetic order."], "caution": "Some of these results are doubtful; see the notes after them.", "structure": {"cell": {"a": 3.972, "c": 6.875}, "sites": [["Mn", "1a", 0, 0, 0], ["Pd", "1c", 0.5, 0.5, 0], ["Pd", "4i", 0, 0.5, 0.2826], ["Ge", "1d", 0.5, 0.5, 0.5]], "relaxed_in": "r²SCAN", "starting_structure": "a calculated one from the Alexandria database"}, "values": {"magnetic_order": "antiferromagnetic", "kind_of_order_is_decided_in_this_method": true, "net_moment_μB_per_formula_unit": 0.0, "site_moments_μB": {"Mn": [4.21, -4.21], "Pd1": [0.1, -0.1], "Pd2": [0.03, -0.03], "Ge": [0.04, -0.04, 0.0]}, "list_of_orders": [{"order": "parallel spins", "energy_meV_per_magnetic_atom": 0}, {"order": "the ground state's order (spins opposed in none of the Mn–Mn pairs at 3.96 Å and half at 6.90 Å)", "energy_meV_per_magnetic_atom": 6.9}, {"order": "spins opposed in none of the Mn–Mn pairs at 3.96 Å and all at 6.90 Å", "energy_meV_per_magnetic_atom": 18.8}, {"order": "spins opposed in half of the Mn–Mn pairs at 3.96 Å and none at 6.90 Å", "energy_meV_per_magnetic_atom": 44}, {"order": "spins opposed in all of the Mn–Mn pairs at 3.96 Å and all at 6.90 Å", "energy_meV_per_magnetic_atom": 48}]}, "ground_state": {"method": "r²SCAN", "program": "dft", "energy_above_hull_meV_per_atom": 3}, "notes_on_the_results": {"notes": ["By their coarse meshes of k-points, the list's energies can be several meV off.", "Spins are parallel out to 5.62 Å, and opposed in half of the Mn–Mn pairs at 6.88 Å and in 1/3 at 7.94 Å. The spins form (001) layers 6.9 Å apart, two up and two down.", "This is the lowest state found from seven collinear starts. The list's distances and energies, per Mn, are from rougher runs with fewer k-points, on the structure relaxed from parallel spins. With the two compared states relaxed and with the full k-points, this state lies 10.3 meV per Mn below parallel spins. The list leaves out further states, from +48 up."]}}